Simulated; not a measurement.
{"formula": "CsGaS3", "space_group": "P2_1/c", "property": "relaxed structure and formation energy", "method": {"name": "r²SCAN+rVV10", "program": "dft", "known_error": "On compounds with a large volume per atom in our tests, it missed measured formation enthalpies by 0.06 eV per atom and volumes by 1.7% on average. Its competing phases and elements may have used any of our builds. Put on one zero, their energies agreed within 0.13 meV per atom in nine of ten, but about one magnetic run in fifty ended in another state."}, "notes": ["A learned potential took the relaxation's first steps, and DFT finished it. No distortion of lower symmetry was looked for, except any that an order of spins or orbitals brings, so the crystal may be unstable against one.", "The hull is built from a list of measured and predicted phases of these elements, in the same method. Most of those were relaxed by a learned potential and then loosely by DFT, which in a few left the potential's cell as it was.", "A label such as S1 counts that element's sites, in the structure's order.", "The formation energy is relative to bcc Cs, α-Ga and orthorhombic S₈.", "The gap in r²SCAN+rVV10 is typically 20 to 30% too narrow, by our tests."], "values": {"formation_energy_eV_per_atom": -1.014, "energy_above_hull_meV_per_atom": 13, "cohesive_energy_eV_per_atom": 3.62, "band_gap_eV": 2.85, "gap_is_direct": false, "least_direct_gap_eV": 2.91, "density_g_per_cm3": 3.51, "volume_Å3_per_atom": 28.25, "magnetic_order": "none", "dimensions_of_bonding": 3, "is_polar": false, "nearest_neighbours_Å": {"S–S": 2.1, "Ga–S": 2.25, "Cs–S": 3.55}, "neighbours": {"Cs": "12 S at 3.55 to 4.15 Å and 1 Ga at 3.92 Å", "Ga": "4 S at 2.25 to 2.30 Å [GaS₄ tetrahedron, angles 106 to 113°]", "S1": "1 S at 2.10 Å, 1 Ga at 2.30 Å (S–S–Ga 95°) and 3 Cs (1 at 3.71, 1 at 3.75 and 1 at 3.85 Å)", "S2": "1 S at 2.10 Å, 1 Ga at 2.29 Å (S–S–Ga 94°) and 4 Cs at 3.55 to 4.07 Å", "S3": "2 Ga at 2.25 and 2.27 Å (91° apart) and 4 Cs at 3.59 to 3.91 Å"}, "shortest_distances_of_other_pairs_Å": {"Ga–Ga": 3.23}, "lowest_mixture_of_other_formulas": [{"formula": "CsGaS2", "space_group": "C2/c", "share_of_atoms": 0.8, "formation_energy_eV_per_atom": -1.284, "structure_is_from": "OQMD"}, {"formula": "S", "share_of_atoms": 0.2}], "energy_above_that_mixture_meV_per_atom": 13}, "measured": ["The measured optical gap is 2.78 eV, at an unstated temperature, by diffuse reflectance spectroscopy, on a powder, taken here to be of the form with space group P2_1/c (Friedrich et al., Crystal Growth & Design, 2017).", "Measured: band gap 2.78 eV (powder, optical absorption edge)."], "structure": {"cell": {"a": 7.489, "b": 12.443, "c": 6.373, "beta": 107.95}, "sites": [["Cs", "4e", 0.2444, 0.0829, 0.2112], ["Ga", "4e", 0.3136, 0.7278, 0.3623], ["S", "4e", 0.0554, 0.6733, 0.8678], ["S", "4e", 0.1977, 0.5818, 0.1453], ["S", "4e", 0.4882, 0.6724, 0.6992]], "relaxed_in": "r²SCAN+rVV10", "before_relaxation": {"source": "a calculated one from the Materials Project", "space_group": "P2_1/c", "cell": {"a": 7.657, "b": 12.642, "c": 6.467, "beta": 107.63}, "sites": [["Cs", "4e", 0.2473, 0.0836, 0.2185], ["Ga", "4e", 0.309, 0.7287, 0.3555], ["S", "4e", 0.0582, 0.6731, 0.8668], ["S", "4e", 0.1928, 0.5851, 0.1425], ["S", "4e", 0.4789, 0.6755, 0.6881]]}}, "notes_on_the_results": {"notes": ["Through its 4 S, Ga shares corners with 2 Ga (Ga–S–Ga 91°). That count leaves out Cs.", "Another structure of this formula, one from Alexandria in space group Cc, lies 7 meV per atom above the crystal.", "No moments survive from a start with parallel spins.", "The band gap is indirect, from a point near k = (0.03, 0, −0.16) to a point near k = (0.11, 0, 0.24). At their nearest, the two edges' k-points lie 0.18 Å⁻¹ apart. The least direct gap lies at a point near k = (0.07, 0, 0.2). Here k is in the reciprocal axes of the conventional cell."]}, "run_times": {"relaxation_and_ground_state": ["r²SCAN+rVV10 single point, 2 runs (20 atoms): 9 s (90 k-points) and 11 s (20 k-points, spin-polarised) on 16 vCPUs (AMD EPYC).", "r²SCAN+rVV10 relaxation (20 atoms, 20 k-points, 7 steps): 19 s on 16 vCPUs (AMD EPYC).", "r²SCAN+rVV10 single point with band energies, 3 runs (20 atoms, 20 k-points): from 7 s (bands at 11 k-points) to 15 s (bands at 70 k-points) on 16 vCPUs (AMD EPYC), summing to 32 s.", "Together these used 19 vCPU-minutes."]}}